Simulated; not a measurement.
{"formula": "C2H4N4O3S", "space_group": "P2_1/c", "property": "refractive index and optical absorption", "method": {"name": "r²SCAN+rVV10 by independent particles, moved to HSE06's gap, without excitons, local fields, phonons or spin–orbit coupling", "program": "dft", "known_error": "In our tests on three crystals of molecules or rare-gas atoms the refractive index was 6 to 9% too high, partly because their relaxed cells are denser than the measured ones."}, "notes": ["Local fields, which are strong in a molecule or a molecular ion, would lower the index most along its bonds, and can halve the birefringence, though they hardly changed a carbonate's.", "The onsets rest on HSE06's gap, which is too narrow in such crystals, and leave out excitons, which lower a real edge and so take back much of that error, or reverse it. In our two tests, that gap lay 0.3 and 0.4 eV above the measured edge of absorption.", "Coordinates of k are in the reciprocal axes of the conventional cell.", "The remaining notes are on the crystal's structure and ground state.", "In a crystal of molecules, the gap in r²SCAN+rVV10 was typically 35 to 45% narrower than by G₀W₀ in our tests."], "structure": {"cell": {"a": 6.519, "b": 8.329, "c": 10.781, "beta": 101.46}, "sites": [["C", "4e", 0.0468, 0.204, 0.2842], ["C", "4e", 0.2556, 0.1559, 0.491], ["H", "4e", 0.0508, 0.6955, 0.3093], ["H", "4e", 0.2804, 0.0932, 0.0145], ["H", "4e", 0.3746, -0.0127, 0.6233], ["H", "4e", 0.4378, 0.1853, 0.6678], ["O", "4e", 0.2469, 0.7148, 0.5018], ["O", "4e", 0.3887, 0.5318, 0.6356], ["O", "4e", 0.4194, 0.7168, 0.1875], ["N", "4e", 0.1061, 0.1619, 0.8396], ["N", "4e", 0.2239, 0.19, 0.9564], ["N", "4e", 0.3501, 0.6761, 0.6071], ["N", "4e", 0.3665, 0.1066, 0.5994], ["S", "4e", 0.1296, 0.0331, 0.3703]], "relaxed_in": "r²SCAN+rVV10", "starting_structure": "a measured one from the Crystallography Open Database"}, "values": {"refractive_index_at_long_wavelengths": 1.78, "electronic_permittivity": 3.15, "refractive_index_at_589_nm": 1.81, "refractive_index_at_589_nm_by_polarisation": {"at 23° from a": 1.49, "along b": 1.92, "at 35° from c": 1.98}, "birefringence_at_long_wavelengths": 0.446, "birefringence_at_589_nm": 0.484, "abbe_number": 30, "onset_of_direct_absorption_at_1_per_μm_eV": 4.78, "onset_above_band_gap_eV": 0.41, "onset_of_direct_absorption_at_10_per_μm_eV": 5.27, "direct_absorption_at_589_nm_per_μm": 0, "efficiency_of_an_ideal_solar_cell_0.5_μm_thick_by_direct_absorption_percent": 0.0}, "ground_state": {"method": "r²SCAN+rVV10", "program": "dft", "energy_above_hull_meV_per_atom": 451, "magnetic_order": "none"}, "notes_on_the_results": {"notes": ["Every transition is moved up by 0.97 eV, which makes the least direct gap 4.38 eV, as in HSE06. That is also its band gap.", "The transition across r²SCAN+rVV10's least direct gap, at the zone-boundary point k = (0.5, 0, 0), is forbidden or nearly so: its Kane energy 2|p|²/m is under 0.01 eV. The first transition at that point whose mean Kane energy is 1 eV or more lies 1.12 eV higher.", "Direct absorption that is under 1 per μm, but can still matter in a thick piece, begins at the least direct gap of 4.38 eV.", "The polarisations' onsets lie close together: their spread, from where one reaches 1 per μm to where all do, is 0.08 eV.", "Up to 11 eV, the mean ε₂, smoothed by 0.1 eV, has peaks of 5.4 at 6.5 eV, 2.2 at 7.4 eV, 3.4 at 8.3 eV and 3.1 at 10.6 eV."]}, "run_times": {"this_property": ["HSE06 single point with band energies (56 atoms, 12 k-points, bands at 6 k-points): 37 s on 16 vCPUs (Intel Xeon).", "r²SCAN+rVV10 single point with independent-particle optics (56 atoms, 36 k-points, 250 bands, k·p interpolation between the k-points): 34 s on 16 vCPUs (AMD EPYC).", "r²SCAN+rVV10 single point with independent-particle optics (56 atoms, 36 k-points, 1 k-point for the optics, 79 empty bands): 30 s on 16 vCPUs (Intel Xeon).", "Together these used 27 vCPU-minutes."]}}